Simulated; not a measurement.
{"material": "amorphous SiO₂/largely crystalline HfO₂ with an oxide layer of 50% Nd and 50% Sc, at 3.6×10¹⁴ cations/cm²", "family": "thinner and thicker dipole layers between amorphous silica and largely crystalline hafnia", "design": {"dopant": "Sc", "codopant": "Nd", "share": 50, "cations": 4}, "added_cations_1e14_per_cm2": {"Nd": 1.81, "Sc": 1.81}, "method": "Learned potentials made this structure. NEP89 quenched the two films, and PET-MAD relaxed them, and then, with every mass set to 25 u, melted the middle of the stack at 5000 K, held it at 3200 K for 4.5 ps, cooled it to 1400 K in 9 ps and then to 100 K, and relaxed it. r²SCAN in our DFT code at 500 eV (PAW, Γ point, dipole correction) then relaxed it for up to 12 steps, towards 0.12 eV/Å. Atoms tagged 0 stayed where the potentials put them, and those tagged 2 moved as one body. The undoped stacks' and crystalline oxides' values were calculated beforehand in our DFT code, with the same PAW files. A threshold shift is the vacuum step of a blank, which is the same stack with a layer of HfO₂, less this stack's. The learned potential is poor for open 4f shells, so it melted La in place of Nd, and only the DFT relaxation tells the two apart. There Nd is trivalent, with its 4f electrons held in the core, so their levels are left out of the gap. The blank's layer has as many cations as this one. What HSE06 adds to the blank is taken from a blank with eight. No cell was tested for whether bonds still join the silica to the hafnia.", "check_against_measurements": "At this dose the method failed its check. With La, Al and Y, mean shifts from the blank were 0.165 V off, where predicting no shift gives 0.166, though the three came out in the measured order. From the stack with no layer, which wasn't the check's zero, they were 0.05 V off. The measured values were interpolated or scaled from other doses, and the other elements and quantities are unchecked at this one. No measured shift was compared for Nd. Measured with Sc alone, in other stacks: −0.05 V for a whole film of its oxide, with fixed charge taken out (Adachi et al., ECS Transactions 11(4), 157, 2007).", "limits": "There is no silicon channel, gate metal or fixed charge, and the layer was put at the interface by hand. The potentials have no explicit long-range electrostatics. PET-MAD's energies favour large dipoles more than r²SCAN's do, so it probably exaggerates differences between layers. The slab's free faces can set its gap. The melt's height is fixed by an assumed volume for each oxide, which the added thickness mostly repeats.", "note": "This is one small glass. Its step scatters from glass to glass by 0.6 to 1.2 V, depending on the layer, so only the mean of many is a prediction. A state's shares are as our DFT code divides it among the atoms, and another division would give other shares.", "caution": "Some of these results are doubtful; see the notes after them.", "zero_of_the_shifts": "The blank only adds HfO₂ to HfO₂, which should shift nothing, yet its vacuum step lies 0.21 ± 0.05 V from that of the stack with no layer, for an unknown cause. So the zero of these shifts is unsure by about that much, and those from the blank were mostly more negative than the measured ones.", "threshold_shift_of_all_cells_V": {"mean": -0.239, "standard_error": 0.07, "cells": 127, "mean_from_the_stack_with_no_layer": -0.028}, "r2SCAN": {"vacuum_step_hafnia_less_silica_eV": -1.063, "slab_gap_eV": 4.002, "highest_filled_state_shares": {"O": 0.93, "Si": 0.0, "Hf": 0.06, "Sc": 0.02, "Nd": 0.0}, "lowest_empty_state_shares": {"O": 0.39, "Si": 0.0, "Hf": 0.61, "Sc": 0.0, "Nd": 0.0}, "threshold_shift_V": 0.143, "largest_force_left_eV_per_angstrom": 0.068, "dopants": {"Nd": {"effective_coordination_number": 6.55, "oxygen_bond_angstrom": 2.451, "share_of_its_oxygens_on_Si": 0.27, "share_of_its_oxygens_on_Hf": 0.93}, "Sc": {"effective_coordination_number": 4.68, "oxygen_bond_angstrom": 2.058, "share_of_its_oxygens_on_Si": 0.5, "share_of_its_oxygens_on_Hf": 0.62}}, "Si_O_Si_bridges": 43, "oxygens_on_one_Si": 10, "O_O_bonds": 0}, "structure_from_the_learned_potentials": {"cell_angstrom": [10.5, 10.5, 28.0], "elements": "O Si O Si O O O O O O Si O Si O O O O Si O Si O O O Si O O Si O O O O Si Si Si O O Si O Si O O O O O O O Si Si Si O Si O Si Si O Si O O O O Si O Si Si O O O O O O Si O O Hf O O Hf Hf Hf Hf O Hf O O Hf O Hf Hf Hf Hf O Hf O O O Hf O O Hf Hf O O O O O O O O O O O Hf Hf O O O O O Hf O Hf Hf O Hf Hf O O O Hf O O O O O O O Hf O O O O O O O O O O O Sc Nd Nd O Sc O", "tags": "0111001110100100101001000110011000001110001100011101000001111011111110112112122221121222211112211221122221221212112122212112111222211211111212111111111111", "positions_angstrom": [[3.092, 1.121, 7.752], [0.944, 7.904, 11.961], [5.149, 5.774, 10.236], [5.935, 9.738, 13.297], [2.183, 6.984, 5.961], [3.866, 6.94, 8.002], [2.113, 2.165, 9.821], [0.071, 7.683, 10.556], [3.119, 4.383, 14.98], [9.058, 6.115, 8.67], [2.825, 10.183, 12.891], [5.565, 9.463, 7.594], [1.804, 0.98, 8.718], [0.299, 5.106, 10.256], [3.583, 2.873, 5.938], [0.832, 9.074, 6.6], [9.831, 1.86, 9.845], [8.568, 6.41, 7.16], [3.072, 1.152, 12.129], [7.041, 9.083, 8.156], [3.903, 4.361, 8.235], [0.096, 0.203, 16.623], [1.005, 6.893, 8.273], [4.42, 4.039, 6.721], [9.868, 6.897, 6.271], [1.519, 6.393, 12.28], [7.528, 10.405, 10.7], [9.535, 0.22, 5.592], [8.294, 2.97, 8.221], [0.586, 1.33, 11.945], [1.948, 10.472, 14.239], [8.001, 0.454, 6.124], [0.483, 0.132, 6.326], [3.167, 1.306, 6.147], [6.786, 10.088, 5.386], [8.024, 4.979, 6.537], [1.62, 5.161, 11.212], [6.862, 5.529, 12.128], [8.107, 4.488, 12.334], [7.524, 7.674, 7.402], [7.779, 2.079, 5.946], [0.487, 0.898, 7.773], [7.106, 9.13, 9.764], [9.265, 5.509, 12.768], [7.997, 10.326, 7.654], [5.934, 3.531, 6.928], [3.774, 6.914, 6.357], [8.387, 2.547, 9.77], [1.963, 2.134, 11.457], [1.136, 10.384, 9.817], [7.532, 3.424, 6.87], [4.605, 4.216, 12.572], [3.947, 5.738, 9.108], [5.308, 9.598, 5.997], [4.627, 8.132, 5.646], [0.841, 7.464, 6.749], [4.285, 0.281, 5.58], [7.3, 1.351, 10.018], [4.337, 9.634, 13.143], [6.61, 10.445, 12.006], [10.404, 0.592, 10.655], [4.343, 5.45, 5.893], [10.454, 6.47, 9.452], [5.259, 5.58, 11.881], [7.712, 3.385, 13.501], [10.417, 8.47, 13.082], [1.892, 3.703, 11.886], [2.719, 5.666, 10.143], [8.238, 3.671, 10.913], [1.712, 0.873, 5.515], [4.509, 4.012, 14.216], [2.132, 9.022, 11.954], [3.805, 3.031, 20.607], [5.761, 6.909, 14.635], [4.886, 2.462, 14.566], [9.005, 8.278, 22.561], [0.554, 6.699, 18.582], [10.302, 3.026, 22.19], [2.391, 8.279, 21.089], [5.054, 3.027, 22.191], [6.526, 10.027, 20.799], [8.831, 1.225, 17.225], [10.081, 8.53, 18.274], [9.054, 6.526, 20.604], [8.486, 8.052, 17.044], [9.005, 1.28, 22.561], [10.302, 6.526, 22.189], [10.303, 10.026, 22.19], [7.639, 1.277, 21.086], [2.792, 4.72, 16.932], [1.993, 8.21, 19.01], [5.836, 2.78, 18.439], [6.966, 2.521, 16.658], [9.054, 10.026, 20.604], [3.756, 8.28, 22.565], [6.953, 1.96, 14.681], [4.104, 6.075, 17.798], [3.756, 4.783, 22.566], [2.39, 4.78, 21.09], [3.3, 7.987, 17.192], [4.752, 6.722, 12.89], [0.946, 4.777, 22.612], [3.756, 1.28, 22.564], [9.006, 4.778, 22.562], [1.277, 6.529, 20.801], [9.285, 8.608, 15.322], [9.056, 3.027, 20.603], [6.199, 8.276, 22.61], [9.404, 6.214, 17.544], [6.527, 3.026, 20.801], [8.8, 1.172, 15.107], [5.053, 10.026, 22.191], [0.979, 10.085, 18.411], [7.597, 9.964, 17.181], [6.198, 1.276, 22.612], [6.695, 6.883, 16.951], [1.276, 3.027, 20.802], [1.277, 10.029, 20.801], [7.64, 4.777, 21.086], [5.653, 4.914, 14.975], [2.389, 1.278, 21.09], [5.808, 6.635, 18.686], [4.84, 8.505, 18.421], [7.639, 8.277, 21.086], [6.202, 10.011, 18.608], [9.493, 3.154, 17.465], [4.26, 3.426, 17.479], [3.805, 10.028, 20.606], [5.053, 6.526, 22.19], [6.526, 6.526, 20.799], [3.805, 6.53, 20.606], [6.695, 4.701, 18.784], [7.322, 1.324, 18.99], [0.948, 8.277, 22.614], [6.209, 0.162, 14.576], [1.517, 4.79, 18.904], [0.648, 2.836, 18.624], [7.839, 6.449, 14.928], [10.093, 1.08, 18.846], [0.948, 1.276, 22.614], [4.36, 7.906, 15.563], [6.198, 4.776, 22.612], [4.967, 0.934, 17.947], [2.083, 1.323, 18.957], [6.785, 8.358, 13.517], [1.721, 6.59, 16.924], [1.664, 3.022, 16.911], [9.114, 10.202, 11.088], [10.362, 10.17, 14.703], [8.007, 4.764, 16.408], [3.264, 1.364, 16.259], [7.315, 8.18, 19.038], [8.751, 7.361, 13.51], [2.504, 9.82, 17.057]]}, "structure_after_r2SCAN": {"cell_angstrom": [10.5, 10.5, 28.0], "elements": "O Si O Si O O O O O O Si O Si O O O O Si O Si O O O Si O O Si O O O O Si Si Si O O Si O Si O O O O O O O Si Si Si O Si O Si Si O Si O O O O Si O Si Si O O O O O O Si O O Hf O O Hf Hf Hf Hf O Hf O O Hf O Hf Hf Hf Hf O Hf O O O Hf O O Hf Hf O O O O O O O O O O O Hf Hf O O O O O Hf O Hf Hf O Hf Hf O O O Hf O O O O O O O Hf O O O O O O O O O O O Sc Nd Nd O Sc O", "tags": "0111001110100100101001000110011000001110001100011101000001111011111110112112122221121222211112211221122221221212112122212112111222211211111212111111111111", "positions_angstrom": [[3.092, 1.121, 7.752], [1.062, 7.82, 11.789], [5.263, 5.722, 10.098], [6.006, 9.466, 13.209], [2.183, 6.984, 5.961], [3.866, 6.94, 8.002], [2.065, 2.192, 9.777], [0.069, 7.58, 10.496], [3.255, 4.022, 14.546], [9.058, 6.115, 8.67], [2.999, 10.021, 12.576], [5.565, 9.463, 7.594], [1.804, 0.98, 8.718], [0.387, 5.003, 10.165], [3.583, 2.873, 5.938], [0.832, 9.074, 6.6], [9.844, 1.837, 9.862], [8.568, 6.41, 7.16], [3.167, 1.028, 11.88], [7.041, 9.083, 8.156], [3.903, 4.361, 8.235], [0.232, -0.137, 16.255], [1.005, 6.893, 8.273], [4.42, 4.039, 6.721], [9.868, 6.897, 6.271], [1.527, 6.318, 12.245], [7.579, 10.385, 10.73], [9.535, 0.22, 5.592], [8.294, 2.97, 8.221], [0.65, 1.255, 11.932], [2.2, 10.255, 13.966], [8.001, 0.454, 6.124], [0.483, 0.132, 6.326], [3.167, 1.306, 6.147], [6.786, 10.088, 5.386], [8.024, 4.979, 6.537], [1.654, 5.077, 11.199], [6.939, 5.432, 12.161], [8.199, 4.368, 12.292], [7.524, 7.674, 7.402], [7.779, 2.079, 5.946], [0.487, 0.898, 7.773], [7.068, 9.151, 9.783], [9.411, 5.357, 12.607], [7.997, 10.326, 7.654], [5.934, 3.531, 6.928], [3.774, 6.914, 6.357], [8.395, 2.502, 9.745], [2.014, 2.074, 11.41], [1.168, 10.363, 9.788], [7.532, 3.424, 6.87], [4.787, 3.941, 12.22], [3.947, 5.738, 9.108], [5.308, 9.598, 5.997], [4.627, 8.132, 5.646], [0.841, 7.464, 6.749], [4.285, 0.281, 5.58], [7.313, 1.315, 10.044], [4.504, 9.427, 12.676], [6.862, 10.489, 12.194], [10.439, 0.559, 10.634], [4.343, 5.45, 5.893], [10.475, 6.376, 9.412], [5.354, 5.404, 11.71], [7.902, 3.218, 13.445], [10.544, 8.477, 12.836], [1.94, 3.628, 11.879], [2.789, 5.649, 10.196], [8.216, 3.658, 10.827], [1.712, 0.873, 5.515], [4.673, 3.66, 13.853], [2.28, 8.872, 11.651], [3.926, 2.472, 20.131], [5.948, 6.558, 14.376], [5.033, 2.102, 14.125], [9.126, 7.718, 22.085], [0.645, 6.168, 18.108], [10.423, 2.467, 21.713], [2.512, 7.72, 20.612], [5.175, 2.468, 21.715], [6.647, 9.468, 20.323], [8.898, 0.735, 16.834], [10.206, 7.998, 17.779], [9.176, 5.966, 20.128], [8.578, 7.495, 16.577], [9.126, 0.72, 22.085], [10.423, 5.967, 21.713], [10.424, 9.466, 21.714], [7.76, 0.717, 20.61], [2.876, 4.21, 16.485], [2.097, 7.669, 18.558], [5.913, 2.246, 18.001], [7.059, 2.039, 16.217], [9.175, 9.466, 20.128], [3.877, 7.72, 22.089], [7.044, 1.495, 14.256], [4.182, 5.558, 17.328], [3.877, 4.224, 22.089], [2.511, 4.22, 20.614], [3.382, 7.491, 16.763], [4.734, 6.453, 12.739], [1.068, 4.218, 22.136], [3.877, 0.721, 22.088], [9.127, 4.219, 22.086], [1.398, 5.969, 20.324], [9.51, 8.283, 15.006], [9.177, 2.468, 20.127], [6.32, 7.717, 22.133], [9.484, 5.664, 17.125], [6.648, 2.467, 20.324], [8.853, 0.675, 14.671], [5.174, 9.467, 21.714], [1.063, 9.568, 17.979], [7.71, 9.418, 16.744], [6.319, 0.717, 22.136], [6.705, 6.343, 16.545], [1.398, 2.468, 20.326], [1.398, 9.47, 20.325], [7.761, 4.217, 20.61], [5.788, 4.555, 14.666], [2.51, 0.719, 20.614], [5.849, 6.093, 18.274], [4.919, 7.961, 18.034], [7.76, 7.718, 20.61], [6.31, 9.452, 18.144], [9.577, 2.654, 17.007], [4.366, 2.902, 17.014], [3.926, 9.469, 20.13], [5.174, 5.967, 21.714], [6.647, 5.967, 20.323], [3.927, 5.97, 20.129], [6.8, 4.159, 18.309], [7.424, 0.78, 18.528], [1.069, 7.718, 22.137], [6.052, -0.232, 14.592], [1.63, 4.242, 18.435], [0.761, 2.3, 18.124], [8.068, 6.252, 14.744], [10.17, 0.579, 18.457], [1.069, 0.717, 22.137], [4.572, 7.638, 15.227], [6.319, 4.216, 22.135], [5.077, 0.405, 17.537], [2.2, 0.793, 18.482], [6.898, 8.112, 13.247], [1.808, 6.074, 16.46], [1.792, 2.484, 16.42], [9.168, 10.135, 11.015], [10.526, 9.923, 14.358], [8.039, 4.273, 16.023], [3.431, 0.846, 15.904], [7.421, 7.623, 18.572], [8.935, 7.22, 13.304], [2.577, 9.306, 16.626]]}, "notes_on_the_results": {"known_limit": "Where our DFT code holds a lanthanide's 4f shell in the core, it uses pslibrary's PAW files with an added f projector. That projector was set by agreement with VASP, so a repeat in VASP isn't wholly independent. "}, "run_times": ["melt and quench of 2 cells with the learned potential PET-MAD, 64 runs (154 atoms): 2,997 to 4,966 s each on 4 vCPUs (AMD EPYC, Intel Xeon).", "r²SCAN relaxation in our DFT code, 128 runs (154 atoms): 98 to 805 s each on 16 vCPUs (AMD EPYC, Intel Xeon).", "HSE06 single point in our DFT code, 4 runs (154 atoms): 372 to 585 s each on 16 vCPUs (AMD EPYC)."]}